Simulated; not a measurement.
{"formula": "TiCl2", "space_group": "P-3m1", "property": "relaxed structure and ground state", "method": {"name": "r²SCAN+D3", "program": "dft", "in_general": "The crystal is relaxed with density functional theory in a plane-wave PAW code, using r²SCAN+D3, with spin. That is r²SCAN, a meta-GGA functional, with the D3(BJ) correction for dispersion forces. DFT starts from a learned potential's guess (PET-MAD or PET-OMat) where that lies near the starting structure, and from the starting structure too where the guess goes far. A few collinear magnetic orders are tried wherever a moment survives, and the relaxation keeps the starting symmetry unless such an order lowers it. All this is at 0 K, for perfectly ordered crystals, without zero-point energy, spin–orbit coupling or a Hubbard U. D3 adds an attraction between pairs of atoms, whose strength goes by their elements and their numbers of neighbours. It is used with Becke–Johnson damping and without its three-body term. D4 has one, but its pair terms differ too, since they depend on charges and have other fitted numbers. In the binding between layers, chains or molecules, that difference outweighed the triples in about half of 38 crystals that we compared. For some elements the pairs' strength can change abruptly with the number of neighbours, which put steps of up to 75 meV per atom in the energies of their measured crystals as we scaled the cells. Such steps turned up with Cr, Mn, Fe, Co, Ni, Ge, Mo, Tc, Ru, Pd, In, Sn, W, Re, Tl and Pb, though seldom with some of them."}, "caution": "Some of these results are doubtful; see the notes after them.", "values": {"volume_Å3_per_atom": 21.68, "density_g_per_cm3": 3.03, "formation_energy_eV_per_atom": -1.833, "band_gap_eV": 0.73, "least_direct_gap_eV": 0.88, "magnetic_order": "antiferromagnetic", "net_spin_moment_μB_per_formula_unit": 0.0, "largest_atomic_spin_moment_μB": 1.41}, "structure": {"cell": {"a": 3.573, "c": 5.881}, "sites": [["Ti", "1a", 0, 0, 0], ["Cl", "2d", "1/3", "2/3", 0.2443]], "relaxed_in": "r²SCAN+D3", "starting_structure": "a calculated one from the Materials Project", "before_relaxation": {"space_group": "P-3m1", "cell": {"a": 3.527, "c": 6.824}, "sites": [["Ti", "1a", 0, 0, 0], ["Cl", "2d", "1/3", "2/3", 0.2195]]}}, "measured": ["Measured at an unlisted temperature: a = 3.561 Å and c = 5.875 Å (Wyckoff, Crystal Structures, volume 1, 1963; COD 9009121). The relaxed volume is 0.8% larger. Only the cell is compared, since that entry's coordinates are uncertain."], "notes_on_the_results": {"notes": ["Relaxed TiCl₂: space group P-3m1, 3 atoms in the primitive cell, 21.68 Å³ per atom, 3.03 g/cm³", "Neighbours: Ti has 6 Cl at 2.51 Å [TiCl₆ octahedron]. Cl has 3 Ti at 2.51 Å. The shortest Ti–Ti distance is 3.57 Å.", "The strongest bonds, judged by their lengths, form layers, and the shortest contact between those is Cl–Cl at 3.65 Å.", "DFT ends in this structure both from the starting structure and from a learned potential's guess.", "Formation energy: −1.833 eV per atom, from ω-Ti (space group P6/mmm; r²SCAN+D3 puts this form 22 meV per atom lower than hcp Ti) and Cl₂ molecules.", "Magnetism: undecided, since the states that were compared may fill their orbitals differently. The results here are for the one that ends lowest, which is antiferromagnetic, with no net moment. Spins are opposed in 2/3 of the Ti–Ti pairs at 3.57 Å. The moments within atomic spheres, whose radii are about 0.4 of each atom's shortest bond and so grow with it, are Ti ±1.41 μB.", "This is the lowest state found from 13 collinear starts. On the structure relaxed from parallel spins, rougher runs with fewer k-points give the states these energies in meV per Ti, by the share of Ti–Ti pairs that are opposed: this order (2/3 at 3.66 Å, half at 5.79 Å and 2/3 at 6.33 Å), −60; 2/3 at 3.66 Å, none at 5.79 Å and 2/3 at 6.33 Å, −60; 2/3 at 3.66 Å, all at 5.79 Å and 2/3 at 6.33 Å, −60; 2/3 at 3.66 Å, half at 5.79 Å and 1/3 at 6.33 Å, −54; parallel, 0. With each relaxed and with the full k-points, this state lies 74 meV per Ti below parallel spins. The list leaves out further states, from −54 up.", "This order drops a symmetry axis through the Ti ions, whose partly filled d level can then take a filling of its orbitals that parallel spins may have missed. So its difference from parallel spins may not be a coupling of the spins and isn't counted as one, and the order is in doubt.", "This order strains the crystal by up to 0.7%, which is averaged out in the structure above.", "Band gap (r²SCAN+D3): 0.73 eV, indirect. The least direct gap is 0.88 eV. That is in the zone of the magnetic cell, which is 4 times as large as the crystal's primitive cell and folds its bands."], "on_the_method": {"caveats": ["This order drops a symmetry axis through the Ti ions, whose partly filled d level can then take a filling of its orbitals that parallel spins may have missed. So its difference from parallel spins may not be a coupling of the spins and isn't counted as one, and the order is in doubt."]}}, "run_times": {"this_calculation": ["r²SCAN+D3 single point, 19 runs: from 4 s (3 atoms, 240 k-points, light settings) to 11 s (6 atoms, 256 k-points, spin-polarised, light settings) on 4 vCPUs, summing to 2.3 min.", "r²SCAN+D3 single point, 3 runs (12 atoms, 96 k-points, spin-polarised, light settings): 4 to 7 s each on 16 vCPUs (AMD EPYC), summing to 16 s.", "r²SCAN+D3 relaxation, 5 runs (3 atoms, spin-polarised): from 6 s (196 k-points, 2 steps) to 28 s (726 k-points, 12 steps) on 4 vCPUs, summing to 66 s.", "r²SCAN+D3 relaxation, 4 runs (spin-polarised): from 8 s (12 atoms, 200 k-points, 2 steps) to 18 s (12 atoms, 80 k-points, 7 steps) on 16 vCPUs (AMD EPYC), summing to 48 s.", "r²SCAN+D3 single point with band energies, 2 runs (12 atoms, 200 k-points, spin-polarised): 7 s (bands at 35 k-points) and 13 s (bands at 147 k-points) on 16 vCPUs (AMD EPYC).", "s-dftd3, D3 dispersion energies at several volumes (3 atoms): 1 s on 4 vCPUs (Intel Xeon).", "Together these used 36 vCPU-minutes."]}}